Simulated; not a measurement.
{"formula": "RbSr(CO3)F", "space_group": "P-6m2", "property": "Seebeck coefficient against doping and temperature", "of": {"carriers": "holes"}, "method": {"name": "Boltzmann equation at a constant relaxation time, on r²SCAN's bands with spin–orbit coupling", "program": "The DFT code and BoltzTraP2 26.3.1", "known_error": "In our only tests with gaps over 1 eV in r²SCAN, on three oxides and TiCoSb, whose gaps reach 2.2 eV, it fell short of all 14 measured coefficients, typically by a third."}, "notes": ["BoltzTraP2 interpolated the bands from 60 k-points that symmetry leaves distinct, and misses further points near the edges by about 1 meV.", "Each mass is that of one parabolic band with as many holes and the same conductivity or Seebeck coefficient.", "While one sign of carrier conducts, the coefficient depends on how the relaxation time changes with energy, and not on its length. The second set of values has scattering in proportion to the density of states, which in doped crystals missed measurements by more, nearly always falling short, and sometimes had the wrong sign.", "The highest power factor is sought among the dopings of 10¹⁷ to 10²¹ per cm³ that give the coefficient the carriers' own sign, and leave the Fermi level within 0.5 eV of the gap.", "Doping only moves the Fermi level in the static crystal's bands, which is crude at 10²¹ per cm³. Phonon drag and polarons are left out, and whether the crystal can be so doped or so heated isn't calculated.", "The remaining notes are on the crystal's structure and ground state.", "The gap in r²SCAN is typically 20 to 30% too narrow, by our tests."], "caution": "Some of these results are doubtful; see the notes after them.", "values": {"net_doping_per_cm3": [1e+18, 1e+19, 1e+20, 1e+21], "seebeck_coefficient_microvolt_per_K": {"300 K": [664, 466, 267, 81], "600 K": [723, 524, 326, 131], "900 K": [754, 556, 358, 160]}, "seebeck_coefficient_with_scattering_by_density_of_states_microvolt_per_K": {"300 K": [653, 455, 257, 70], "600 K": [707, 509, 310, 112], "900 K": [735, 536, 338, 137]}, "seebeck_coefficient_by_axis_microvolt_per_K": {"a": {"300 K": [664, 466, 267, 81], "600 K": [723, 524, 326, 131], "900 K": [754, 556, 358, 160]}, "c": {"300 K": [551, 352, 152, 142], "600 K": [757, 560, 377, 293], "900 K": [909, 711, 516, 335]}}, "conductivity_over_relaxation_time_1e18_per_ohm_m_s": {"300 K": [0.013, 0.13, 1.3, 12], "600 K": [0.012, 0.12, 1.2, 11], "900 K": [0.01, 0.1, 1.0, 9.3]}, "conductivity_over_relaxation_time_by_axis_1e18_per_ohm_m_s": {"a": {"300 K": [0.019, 0.19, 1.9, 18], "600 K": [0.017, 0.17, 1.7, 16], "900 K": [0.015, 0.15, 1.5, 14]}, "c": {"300 K": [1.7e-06, 1.6e-05, 0.00013, 0.0003], "600 K": [9e-07, 9e-06, 8.6e-05, 0.00084], "900 K": [1.3e-06, 1.3e-05, 0.00013, 0.0016]}}, "fermi_level_below_the_valence_band_top_eV": {"300 K": [-0.15, -0.09, -0.02, 0.08], "600 K": [-0.33, -0.22, -0.09, 0.06], "900 K": [-0.54, -0.36, -0.18, 0.03]}, "conductivity_mass_in_electron_masses": {"300 K": [2.2, 2.2, 2.2, 2.4], "600 K": [2.4, 2.4, 2.4, 2.6], "900 K": [2.8, 2.8, 2.8, 3.0]}, "seebeck_mass_in_electron_masses": {"300 K": [3.7, 3.7, 3.6, 2.8], "600 K": [3.0, 2.9, 2.9, 2.5], "900 K": [2.5, 2.5, 2.5, 2.2]}, "highest_power_factor_over_relaxation_time_1e10_W_per_m_K2_s": {"300 K": 11, "600 K": 20, "900 K": 24}, "doping_at_that_power_factor_per_cm3": {"300 K": 3e+20, "600 K": 6e+20, "900 K": 7e+20}, "seebeck_coefficient_at_that_power_factor_microvolt_per_K": {"300 K": 173, "600 K": 178, "900 K": 186}, "gap_of_these_bands_eV": 4.77}, "structure": {"cell": {"a": 5.291, "c": 4.794}, "sites": [["Rb", "1a", 0, 0, 0], ["Sr", "1d", "1/3", "2/3", 0.5], ["C", "1f", "2/3", "1/3", 0.5], ["O", "3k", 0.8073, 0.1927, 0.5], ["F", "1c", "1/3", "2/3", 0]], "relaxed_in": "r²SCAN", "starting_structure": "a measured one from the Crystallography Open Database"}, "ground_state": {"method": "r²SCAN", "program": "dft", "energy_above_hull_meV_per_atom": 0, "magnetic_order": "none"}, "notes_on_the_results": {"notes": ["The bands have a gap of 4.77 eV, against a gap of 4.77 eV without spin–orbit coupling.", "Within 0.3 eV of their top, the valence bands have maxima at A (one valley). Valleys with a barrier of under 15 meV between them count as one.", "The values without an axis are for grains of all orientations side by side. It can conduct under 5% as well along c as it does at best, so the coefficient there is of little use."]}, "run_times": {"this_property": ["r²SCAN+SOC single point with band energies, 2 runs (7 atoms, 5×5×5 k-mesh): 4 s (bands at 40 k-points) and 5 s (bands at 52 k-points) on 16 vCPUs.", "BoltzTraP2, band interpolation and Boltzmann transport (7 atoms, 4 bands, 60 irreducible k-points): 5 s on 4 vCPUs (Intel Xeon).", "BoltzTraP2, band interpolation and search for valleys (7 atoms, 4 bands, 60 irreducible k-points): 3 s on 4 vCPUs (Intel Xeon).", "Together these used 2.9 vCPU-minutes."]}}